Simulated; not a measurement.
{"formula": "AlVTe2O8", "space_group": "P2_1/c", "property": "relaxed structure and ground state", "method": {"name": "r²SCAN+D3", "program": "dft", "in_general": "The crystal is relaxed with density functional theory in a plane-wave PAW code, using r²SCAN+D3, with spin. That is r²SCAN, a meta-GGA functional, with the D3(BJ) correction for dispersion forces. DFT starts from a learned potential's guess (PET-MAD or PET-OMat) where that lies near the starting structure, and from the starting structure too where the guess goes far. A few collinear magnetic orders are tried wherever a moment survives, and the relaxation keeps the starting symmetry unless such an order lowers it. All this is at 0 K, for perfectly ordered crystals, without zero-point energy, spin–orbit coupling or a Hubbard U. D3 adds an attraction between pairs of atoms, whose strength goes by their elements and their numbers of neighbours. It is used with Becke–Johnson damping and without its three-body term. D4 has one, but its pair terms differ too, since they depend on charges and have other fitted numbers. In the binding between layers, chains or molecules, that difference outweighed the triples in about half of 38 crystals that we compared. For some elements the pairs' strength can change abruptly with the number of neighbours, which put steps of up to 75 meV per atom in the energies of their measured crystals as we scaled the cells. Such steps turned up with Cr, Mn, Fe, Co, Ni, Ge, Mo, Tc, Ru, Pd, In, Sn, W, Re, Tl and Pb, though seldom with some of them."}, "values": {"volume_Å3_per_atom": 12.74, "density_g_per_cm3": 5.01, "formation_energy_eV_per_atom": -1.989, "band_gap_eV": 2.97, "least_direct_gap_eV": 2.99, "magnetic_order": "none"}, "structure": {"cell": {"a": 7.878, "b": 4.803, "c": 17.583, "beta": 113.16}, "sites": [["Al", "4e", 0.0107, 0.2497, 0.1757], ["V", "4e", 0.2754, 0.2272, 0.4286], ["Te", "4e", 0.2052, 0.6705, 0.0679], ["Te", "4e", 0.3319, 0.7366, 0.7793], ["O", "4e", 0.0335, 0.0797, 0.5799], ["O", "4e", 0.099, 0.0446, 0.9007], ["O", "4e", 0.099, 0.5689, 0.2502], ["O", "4e", 0.2213, 0.5673, 0.8622], ["O", "4e", 0.2326, 0.0767, 0.2146], ["O", "4e", 0.3323, 0.1101, 0.5334], ["O", "4e", 0.373, 0.6114, 0.1796], ["O", "4e", 0.4502, 0.1245, 0.9194]], "relaxed_in": "r²SCAN+D3", "starting_structure": "a measured one from the Crystallography Open Database", "before_relaxation": {"space_group": "P2_1/c", "cell": {"a": 7.935, "b": 4.841, "c": 17.697, "beta": 112.86}, "sites": [["Al", "4e", 0.0121, 0.2488, 0.1756], ["V", "4e", 0.2713, 0.2241, 0.4285], ["Te", "4e", 0.2065, 0.6642, 0.0697], ["Te", "4e", 0.3295, 0.7344, 0.7791], ["O", "4e", 0.0339, 0.0806, 0.5798], ["O", "4e", 0.0967, 0.0465, 0.9007], ["O", "4e", 0.0995, 0.5707, 0.2507], ["O", "4e", 0.2224, 0.5689, 0.8616], ["O", "4e", 0.2324, 0.0759, 0.2144], ["O", "4e", 0.3317, 0.1088, 0.534], ["O", "4e", 0.3723, 0.6117, 0.1797], ["O", "4e", 0.4444, 0.1263, 0.9202]]}}, "measured": ["Measured at 298 K: a = 7.935 Å, b = 4.841 Å, c = 17.697 Å and β = 112.86° (Bae et al., Inorganic Chemistry, 2016; COD 4344686). The relaxed volume is 2.4% smaller. In the measured cell, the relaxed fractional coordinates put every atom within 0.06 Å of its measured place."], "notes_on_the_results": {"notes": ["Relaxed AlVTe₂O₈: space group P2_1/c, 48 atoms in the primitive cell, 12.74 Å³ per atom, 5.01 g/cm³", "Neighbours: Al has 6 O at 1.81 to 2.02 Å [AlO₆ octahedron, uneven bonds, angles 80 to 99°]. V has 4 O at 1.61 to 1.81 Å [VO₄ tetrahedron, uneven bonds]. Te1 has 3 O (1 at 1.88 and 2 at 1.91 Å) [TeO₃ trigonal pyramid]. Te2 has 4 O at 1.86 to 2.13 Å. O1 and O5 have 1 Te at 1.86 to 1.88 Å and 1 Al at 1.81 to 1.94 Å (Te–O–Al 133 to 135°). O2 has 1 V at 1.68 Å and 1 Al at 1.91 Å (V–O–Al 141°). O3 has 1 Te at 1.94 Å and 2 Al at 1.96 and 2.02 Å. O4 has 1 V at 1.78 Å, 1 Al at 1.90 Å (V–O–Al 123°) and 1 Te at 2.13 Å. O6 has 1 V at 1.81 Å and 1 Te at 1.91 Å (V–O–Te 126°). O7 has 2 Te at 1.91 and 2.04 Å (123° apart). O8 has 1 V at 1.61 Å. The shortest Al–V distance is 3.23 Å and Al–Al 3.60 Å.", "The strongest bonds, judged by their lengths, form layers, and the shortest contact between those is Te–O at 2.72 Å.", "Formation energy: −1.989 eV per atom, from fcc Al (space group Fm-3m), bcc V (space group Im-3m), trigonal Te (space group P3_121) and O₂ molecules.", "Magnetism: no moments survive from a start with parallel spins.", "Band gap (r²SCAN+D3): 2.97 eV, indirect, from a point near k = (0, 0.29, 0.02) to the zone-boundary point k = (0.5, 0, 0). The least direct gap is 2.99 eV, at a point near k = (0.48, 0, −0.58). Here k is in the reciprocal axes of the conventional cell."]}, "run_times": {"this_calculation": ["The learned potential PET-OMat, first guess at the structure, which DFT may not use (48 atoms): 19 s on 4 vCPUs (AMD EPYC).", "r²SCAN+D3 single point (48 atoms, 16 k-points, spin-polarised): 30 s on 16 vCPUs (AMD EPYC).", "r²SCAN+D3 relaxation, 2 runs (48 atoms): 25 s (70 k-points, 2 steps) and 28 s (16 k-points, 11 steps) on 16 vCPUs.", "r²SCAN+D3 single point with band energies, 4 runs (48 atoms, 18 k-points): from 14 s (bands at 26 k-points) to 44 s (bands at 53 k-points) on 16 vCPUs (AMD EPYC), summing to 91 s.", "s-dftd3, D3 dispersion energies at several volumes (48 atoms): 1 s on 4 vCPUs (Intel Xeon).", "Together these used 48 vCPU-minutes."]}}